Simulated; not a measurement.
{"formula": "BaSrGa4O8", "space_group": "P-31m", "property": "orbital make-up of the electronic states", "method": {"name": "r²SCAN, with Löwdin's projections of the states", "program": "our DFT code", "known_error": "In our tests on 61 crystals, our DFT code and VASP agreed within 0.05 eV on a centre and 1 point on a share nine times in ten, but another choice of orbitals often changes a share by 10 to 60% of itself, and typically moves a centre by 0.1 eV, or by 0.3 for an early metal's d and 0.7 for a metal's p."}, "notes": ["Our DFT code projects the states on free atoms' orbitals, made orthogonal by Löwdin's method, and our own script averages over energy, so counts and shares are approximate.", "A shell's centre is the mean energy of the middle 80% of its filled states, over all its element's atoms, and its marks are the means around their 10% and 90% points. Its count includes its share of the bonds, so a formally empty shell has one too.", "What a shell has below the lowest energy that is counted, as in the 2s bands of N, O and F, is left out, so its count can be short.", "Energies are from the valence-band top, and states are counted down to −12 eV, or −17 for Ba 5p and Ga 4s. A shell may have gaps between its marks, so its centre is a mean and needn't be a level. Weight in a distant band can pull a mark far out, and the centre too.", "The shares of the highest filled and the lowest empty state are means over any states that are degenerate with them. Those within 0.3 eV can differ, since a flatter band nearby can outweigh that state.", "The empty d shells of Ba and Sr are projected on for the shares, and not for the counts.", "The d shells of Ba and Sr are wide enough to take in part of the neighbours' states, so their weight in the filled states can be too high.", "These states are calculated without spin–orbit coupling, which would split Ba 5p.", "The remaining notes are on the crystal's structure and ground state.", "The gap in r²SCAN is typically 20 to 30% too narrow, by our tests."], "caution": "Some of these results are doubtful; see the notes after them.", "values": {"filled_shells": {"Ba 5p": {"electrons_per_atom": 5.9, "centre_eV": -10.76, "lower_mark_eV": -10.8, "upper_mark_eV": -10.5}, "Ga 4s": {"electrons_per_atom": 0.5, "centre_eV": -5.35, "lower_mark_eV": -7.1, "upper_mark_eV": -3.5}, "Ga 4p": {"electrons_per_atom": 0.8, "centre_eV": -3.02, "lower_mark_eV": -5.0, "upper_mark_eV": -1.6}, "O 2p": {"electrons_per_atom": 5.1, "centre_eV": -1.82, "lower_mark_eV": -4.6, "upper_mark_eV": -0.4}}, "shares_within_0.3_eV_of_the_valence_band_top_percent": {"O 2p": 95, "Ba 5d": 2, "Ga 4p": 1, "the rest": 3}, "shares_within_0.3_eV_of_the_conduction_band_bottom_percent": {"Ga 4s": 24, "O 2p": 9, "Ga 4p": 2, "Ba 5d": 1, "Sr 4d": 1, "the rest": 62}, "shares_of_the_highest_filled_state_percent": {"O 2p": 97, "the rest": 2}, "shares_of_the_lowest_empty_state_percent": {"Ga 4s": 24, "O 2p": 6, "Ga 4p": 1, "Ba 5d": 1, "the rest": 67}}, "structure": {"cell": {"a": 5.382, "c": 8.126}, "sites": [["Ba", "1a", 0, 0, 0], ["Sr", "1b", 0, 0, 0.5], ["Ga", "4h", "1/3", "2/3", 0.2246], ["O", "2c", "1/3", "2/3", 0], ["O", "6k", 0.345, 0, 0.2909]], "relaxed_in": "r²SCAN", "starting_structure": "a calculated one from the Open Quantum Materials Database"}, "ground_state": {"method": "r²SCAN", "program": "our DFT code", "energy_above_hull_meV_per_atom": 15, "magnetic_order": "none"}, "notes_on_the_results": {"notes": ["The highest energy at which Ba 5p holds most of the states is −10.63 eV, and the next band begins 4.30 eV above that.", "The rest of the states lies in shells that aren't named, such as most elements' outer s, or in no orbital, as between the atoms. At the conduction-band bottom it is so large that the named shells are a poor description. Most metals' empty p shells aren't projected on, so their neighbours' counts and shares take in part of that weight.", "The remaining notes are on the crystal's structure and ground state.", "The crystal lies 15 meV per atom above another structure of this formula, one from OQMD in space group Imm2."]}, "run_times": {"this_property": ["Our DFT code, r²SCAN single point with density of states, 2 runs (14 atoms, 108 k-points, 1,008-point k-mesh for the density of states): 14 s each on 16 vCPUs (AMD EPYC).", "Of these, the runs added for the analysis of the shells (methods run: r²SCAN) used 3.7 vCPU-minutes.", "Of these, the runs added for the analysis of the band edges (methods run: r²SCAN) used 3.7 vCPU-minutes.", "A calculation may also rest on runs that weren't added for it."]}}